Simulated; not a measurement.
{"formula": "BaNiIr2", "space_group": "R3m", "property": "Bader charges", "method": {"name": "r²SCAN, with Bader's analysis of the density", "program": "our DFT code", "known_error": "In our tests on over 100 crystals, our DFT code's and VASP's mean charges of an element differed by 0.01 e in the median, and by about 0.3 e at most, in perchlorates, where our DFT code's match a calculation with all the electrons."}, "notes": ["A Bader charge is not an oxidation state: in a salt it's usually smaller, and in an alloy it also counts how the atoms share the space.", "Our own script averages the atoms' charges, and gives any maximum of the density on a bond between two like atoms of a non-metal or metalloid to those atoms.", "Electrons between the atoms, as in an electride, count as an atom's unless the density has a maximum there.", "The values leave out spin–orbit coupling.", "The remaining notes are on the crystal's structure and ground state.", "The magnetic orders were compared without spin–orbit coupling, which is strong on Ir, and can change which is lowest.", "r²SCAN can give a metal moments that are too large, or that the real one lacks, and can choose the wrong order."], "caution": "The crystal's structure or ground state is in some doubt; see the notes after the results.", "structure": {"cell": {"a": 4.337, "c": 16.665}, "sites": [["Ba", "3a", 0, 0, 0], ["Ni", "3a", 0, 0, 0.1806], ["Ir", "3a", 0, 0, 0.4926], ["Ir", "3a", 0, 0, 0.8164]], "relaxed_in": "r²SCAN", "starting_structure": "a calculated one from the Alexandria database"}, "values": {"mean_charges_e": {"Ba": 1.32, "Ni": -0.06, "Ir": -0.63}, "mean_basin_volumes_Å3": {"Ba": 27.9, "Ni": 15.3, "Ir": 23.6}}, "ground_state": {"method": "r²SCAN", "program": "our DFT code", "energy_above_hull_meV_per_atom": 65, "magnetic_order": "antiferromagnetic", "kind_of_order_is_decided_in_this_method": false}, "notes_on_the_results": {"notes": ["The remaining notes are on the crystal's structure and ground state.", "The magnetic order is undecided, since the lowest states are too close to rank with confidence."]}, "run_times": {"this_property": ["Our DFT code, r²SCAN single point with Bader charges (8 atoms, 1,352 k-points, spin-polarised): 61 s on 16 vCPUs (AMD EPYC)."]}}